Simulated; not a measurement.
{"property": "binding energies and charge levels of a defect pair", "host": "monoclinic ZrO₂", "formula": "ZrO2", "space_group": "P2_1/c", "defect": "Hf on a site of Zr next to a vacancy of O", "symbol": "Hf_Zr–v_O", "method": "The defects' values and the gaps are calculated by DFT, and not measured. The main ones are the hybrid HSE06's, with PBE0's and r²SCAN's beside them where those were obtained. The program is the DFT code, a plane-wave PAW code, at 420 eV, with one mean-value k-point in each supercell. In every functional the cell is held at r²SCAN's lattice, and the host's sites and the distances between them are r²SCAN's. At each charge r²SCAN relaxed many starts in the small cell (sites, bonds made or broken, spins and random moves), and the best of those in the main cell. HSE06 then relaxed the best few at the charges that might be stable, with further starts where a carrier might settle on one atom. PBE0, whose gap is wider, relaxed HSE06's lowest states again. Charged cells have Kumagai and Oba's correction (Phys. Rev. B 89, 195205), by our own code, with the static permittivity. Band edges are the perfect crystal's in the same functional, a hybrid's from a coarse mesh plus r²SCAN's change to a fine one, and they aren't shifted to the measured gap. As a check of the size, r²SCAN's lowest structures were relaxed again in the large cell. There is no spin–orbit coupling, dispersion term or vibrational energy. Each run's spin is collinear and fixed. Open shells with no net spin were tried only on dangling bonds in a covalent crystal, or where some moments had turned over by themselves. Holes on separate anions were mostly tried only with parallel spins, so their net spin is undecided.", "known_error": "Against 60 measured levels of pairs, most of them in Si and none a deep one in an oxide, this method's HSE06 missed by 0.09 eV on average and by at most 0.42, so close levels or spins may be in the wrong order, and 14 of the 60 came out metastable or at or beyond a band's edge. Against 18 measured binding energies HSE06 missed by 0.21 eV on average and by at most 0.74, nearly always binding too strongly. Other functionals' values weren't checked against measurements. Levels in wide-gap oxides and nitrides are probably less sure, since they move with the share of exact exchange. The large cell moved about 95% of r²SCAN's levels and bindings by 0.09 eV or less, though it tends to move a layered host's further. Searching 61 defects again, with three times the random moves, found a lower state in HSE06 for 5 of them, by 0.2 to 0.5 eV, and at 7 of 183 stable charges.", "definitions": "The two parts are nearest neighbours of their kinds of site, and an interstitial lies beside its partner or on an atom beside it. A binding energy is the separate parts' energy less the pair's, so it's positive where they attract. At a fixed charge the parts share it in the cheapest way that their counted states allow, which may leave a hole (h⁺) or an electron (e⁻) to the crystal. At a given Fermi level each has its own stable charge, and electrons come and go at that level. A neutral defect is the lowest of its neutral state and its charged ones with their carriers given to the crystal, at the band's edge or self-trapped. Each charge has the lowest sites, shape and spin that were found for it, so a level may join states on unlike sites. Levels are thermodynamic. Stable charges, structures and unlabelled values are HSE06's. A level at or just beyond an edge is of a localised state, and may lie inside the real gap, above all where HSE06's is too narrow. Another functional's values are for the same charges, from its own valence band, and may lie outside its own gap. They're left out where no such state was obtained in it, or its lowest isn't counted. A state isn't counted if a carrier has over 30% of its weight spread on the far half of the atoms, so shallow, hydrogen-like levels are missing, and such a donor or acceptor shows as charged across the gap. Nor is one in which the host breaks down at an extreme charge, by joining its anions with more holes than the parts bring or by further atoms leaving their sites, though most that have a milder charge's shape do count, as do most pairs with v_O at +2. Such states weren't searched in full. A state's energy is its cell's less the perfect cell's, with its electrons exchanged at the valence band's top and no reservoir for its atoms. Its nearest atoms are in Å from its middle. An atom's moment is the spin in its share of the cell, which can be a neighbour's dangling bond's. A small v is a vacancy.", "band_gap_eV": {"HSE06": 5.21, "PBE0": 5.97, "r2SCAN": 4.16}, "binding_energies": {"at_fixed_charge": [{"reaction": "Hf_Zr(0) + v_O(+2) → Hf_Zr–v_O(+2)", "binding_eV": {"HSE06": 0.01, "PBE0": 0.01, "r2SCAN": 0.02, "r2SCAN_in_the_large_cell": 0.03}}, {"reaction": "Hf_Zr(0) + v_O(+1) → Hf_Zr–v_O(+1)", "binding_eV": {"HSE06": -0.04, "PBE0": -0.04, "r2SCAN": -0.05, "r2SCAN_in_the_large_cell": -0.04}}, {"reaction": "Hf_Zr(0) + v_O(0) → Hf_Zr–v_O(0)", "binding_eV": {"HSE06": -0.03, "PBE0": -0.03, "r2SCAN": -0.03, "r2SCAN_in_the_large_cell": -0.03}}, {"reaction": "Hf_Zr(0) + v_O(-1) → Hf_Zr–v_O(-1)", "binding_eV": {"HSE06": -0.04, "PBE0": -0.04, "r2SCAN": -0.05, "r2SCAN_in_the_large_cell": -0.05}}], "by_fermi_level_in_HSE06": [{"fermi_level": "the host's own trapped hole's", "reaction": "Hf_Zr(0) + v_O(+2) → Hf_Zr–v_O(+2)", "binding_eV": {"HSE06": 0.01}}, {"fermi_level": "mid-gap", "reaction": "Hf_Zr(0) + v_O(+2) → Hf_Zr–v_O(+2)", "binding_eV": {"HSE06": 0.01}}, {"fermi_level": "the conduction band's bottom", "reaction": "Hf_Zr(0) + v_O(-1) → Hf_Zr–v_O(-1)", "binding_eV": {"HSE06": -0.04}}], "between_neutral_defects_in_HSE06": {"binding_eV": {"HSE06": -0.03}, "with_their_carriers_in_the_crystal": []}, "further_apart_in_r2SCAN": {"charge": 2, "about": "Some pairings beyond nearest neighbours, on the nearest pair's kinds of site, each relaxed once at its spin, with no search. A negative energy means that it's bound more strongly.", "pairings": [{"sites_apart_Å": 3.61, "energy_above_the_nearest_pair_eV": {"r2SCAN": 0.05}}, {"sites_apart_Å": 3.75, "energy_above_the_nearest_pair_eV": {"r2SCAN": 0.01}}, {"sites_apart_Å": 3.96, "energy_above_the_nearest_pair_eV": {"r2SCAN": 0.02}}, {"sites_apart_Å": 4.31, "energy_above_the_nearest_pair_eV": {"r2SCAN": 0.01}}, {"sites_apart_Å": 4.57, "energy_above_the_nearest_pair_eV": {"r2SCAN": 0.01}}, {"sites_apart_Å": 4.81, "energy_above_the_nearest_pair_eV": {"r2SCAN": 0.02}}, {"sites_apart_Å": 4.91, "energy_above_the_nearest_pair_eV": {"r2SCAN": 0.01}}, {"sites_apart_Å": 5.02, "energy_above_the_nearest_pair_eV": {"r2SCAN": 0.03}}]}}, "stable_charges_in_HSE06": [2, 1, 0, -1], "charge_transition_levels": [{"transition": "(+2/+1)", "above_valence_band_eV": {"HSE06": 3.71, "PBE0": 4.09, "r2SCAN": 2.93, "r2SCAN_in_the_large_cell": 2.93}, "below_conduction_band_in_HSE06_eV": 1.5}, {"transition": "(+1/0)", "above_valence_band_eV": {"HSE06": 4.01, "PBE0": 4.4, "r2SCAN": 3.32, "r2SCAN_in_the_large_cell": 3.32}, "below_conduction_band_in_HSE06_eV": 1.19}, {"transition": "(0/-1)", "above_valence_band_eV": {"HSE06": 4.98, "PBE0": 5.39, "r2SCAN": 4.16, "r2SCAN_in_the_large_cell": 4.16}, "below_conduction_band_in_HSE06_eV": 0.22}], "levels_at_or_just_beyond_an_edge_in_HSE06": [{"transition": "(-1/-2)", "above_valence_band_eV": {"HSE06": 5.28, "PBE0": 5.69, "r2SCAN": 4.4, "r2SCAN_in_the_large_cell": 4.41}, "below_conduction_band_in_HSE06_eV": -0.07, "below_conduction_band_in_PBE0_eV": 0.28}], "parts_alone": {"Hf_Zr": {"stable_charges_in_HSE06": [0], "charge_transition_levels": []}, "v_O": {"stable_charges_in_HSE06": [2, 1, 0, -1], "charge_transition_levels": [{"transition": "(+2/+1)", "above_valence_band_eV": {"HSE06": 3.66, "PBE0": 4.04, "r2SCAN": 2.86, "r2SCAN_in_the_large_cell": 2.86}, "below_conduction_band_in_HSE06_eV": 1.55}, {"transition": "(+1/0)", "above_valence_band_eV": {"HSE06": 4.03, "PBE0": 4.41, "r2SCAN": 3.33, "r2SCAN_in_the_large_cell": 3.33}, "below_conduction_band_in_HSE06_eV": 1.18}, {"transition": "(0/-1)", "above_valence_band_eV": {"HSE06": 4.97, "PBE0": 5.37, "r2SCAN": 4.14, "r2SCAN_in_the_large_cell": 4.15}, "below_conduction_band_in_HSE06_eV": 0.24}], "levels_at_or_just_beyond_an_edge_in_HSE06": [{"transition": "(-1/-2)", "above_valence_band_eV": {"HSE06": 5.28, "PBE0": 5.69, "r2SCAN": 4.4, "r2SCAN_in_the_large_cell": 4.41}, "below_conduction_band_in_HSE06_eV": -0.07, "below_conduction_band_in_PBE0_eV": 0.28}]}}, "states": [{"method": "HSE06", "charge": 2, "stable_for_fermi_levels_eV": [0.0, 3.71], "net_spin_μB": 0, "structure": "One Hf lies on a 7-fold site of Zr, with 6 O at 2.03 to 2.14 Å. A 3-fold site of O is empty, 2.31 Å from the Hf.", "energy_eV": {"HSE06": -10972.433}, "of_which_Kumagai_Oba_correction_eV": 0.35, "nearest_atoms": ["Hf 0.66 0.85 -0.41", "O -1.19 1.67 -0.51", "O 1.64 2.23 -1.54", "O -0.32 -0.17 -1.97", "O 1.26 2.19 1.10", "O 1.27 -0.41 1.20", "O 2.13 -0.42 -1.31", "Zr -2.61 -2.04 0.08", "Zr 0.12 -1.60 2.47", "O -1.60 -2.53 1.89", "O -1.18 -3.30 -0.64", "O -1.09 -0.04 3.00", "O 1.16 -3.07 1.13", "O -3.08 -0.50 -1.26", "O -3.47 -0.42 1.34"]}, {"method": "HSE06", "charge": 1, "stable_for_fermi_levels_eV": [3.71, 4.01], "net_spin_μB": 1, "structure": "One Hf lies on a 7-fold site of Zr, with 6 O at 2.04 to 2.16 Å. A 3-fold site of O is empty, 2.19 Å from the Hf. Its largest moments, in μB, are 0.28 on Zr, 0.21 on Zr and 0.15 on Hf.", "energy_eV": {"HSE06": -10968.727}, "of_which_Kumagai_Oba_correction_eV": 0.095, "nearest_atoms": ["Hf 0.63 0.81 -0.38", "O -1.17 1.76 -0.57", "O 1.64 2.24 -1.55", "O -0.26 -0.06 -2.09", "O 1.25 2.23 1.07", "O 2.13 -0.40 -1.32", "O 1.49 -0.32 1.25", "Zr -2.45 -1.95 0.09", "Zr 0.13 -1.51 2.36", "O -1.59 -2.54 1.94", "O -1.14 -3.32 -0.65", "O -1.06 0.03 2.98", "O -3.04 -0.43 -1.29", "O 1.21 -3.02 1.08", "O -3.46 -0.35 1.32"]}, {"method": "HSE06", "charge": 0, "stable_for_fermi_levels_eV": [4.01, 4.98], "net_spin_μB": 0, "structure": "One Hf lies on a 7-fold site of Zr, with 6 O at 2.03 to 2.25 Å. A 4-fold site of O is empty, 2.30 Å from the Hf.", "energy_eV": {"HSE06": -10964.713}, "of_which_Kumagai_Oba_correction_eV": 0, "nearest_atoms": ["Hf -0.56 -0.79 0.61", "O -1.74 -2.27 1.35", "O -2.23 0.36 0.29", "O 0.14 0.72 1.94", "O 1.01 -1.86 -0.37", "O -1.31 -1.44 -1.28", "Zr -0.10 2.30 -2.03", "Zr 2.13 -0.31 -1.61", "O 0.58 -1.82 2.26", "Zr 1.71 1.84 1.01", "O 0.98 3.27 -0.39", "O 2.88 0.34 0.28", "O 0.99 0.72 -3.21", "O -1.81 1.17 -2.33"], "next_state_found": {"method": "HSE06", "higher_by_eV": {"HSE06": 0.05}, "net_spin_μB": 0, "structure": "One Hf lies on a 7-fold site of Zr, with 6 O at 2.05 to 2.25 Å. A 4-fold site of O is empty, 2.16 Å from the Hf."}}, {"method": "HSE06", "charge": -1, "stable_for_fermi_levels_eV": [4.98, 5.21], "net_spin_μB": 1, "structure": "One Hf lies on a 7-fold site of Zr, with 6 O at 2.06 to 2.25 Å. A 4-fold site of O is empty, 2.27 Å from the Hf. Its largest moments, in μB, are 0.28 on Zr and 0.20 on Zr.", "energy_eV": {"HSE06": -10959.729}, "of_which_Kumagai_Oba_correction_eV": 0.059, "nearest_atoms": ["Hf -0.55 -0.78 0.61", "O -1.74 -2.29 1.34", "O -2.25 0.34 0.31", "Zr 2.07 -0.26 -1.55", "Zr -0.06 2.24 -1.99", "O 0.13 0.72 1.95", "O 1.00 -1.91 -0.36", "O -1.33 -1.46 -1.27", "Zr 1.69 1.84 0.98", "O 0.58 -1.82 2.26", "O 2.86 0.30 0.32", "O 0.98 3.33 -0.36", "O 0.97 0.71 -3.23", "O -1.83 1.14 -2.32"], "next_state_found": {"method": "HSE06", "higher_by_eV": {"HSE06": 0.08}, "net_spin_μB": 1, "structure": "One Hf lies on a 7-fold site of Zr, with 6 O at 2.09 to 2.21 Å. A 4-fold site of O is empty, 2.12 Å from the Hf. Its largest moments, in μB, are 0.36 on Zr and 0.10 on Zr."}}, {"method": "HSE06", "charge": -2, "stable_for_fermi_levels_eV": null, "net_spin_μB": 0, "structure": "One Hf lies on a 7-fold site of Zr, with 6 O at 2.07 to 2.26 Å. A 4-fold site of O is empty, 2.25 Å from the Hf.", "energy_eV": {"HSE06": -10954.448}, "of_which_Kumagai_Oba_correction_eV": 0.262}, {"method": "HSE06", "charge": -3, "stable_for_fermi_levels_eV": null, "net_spin_μB": 1, "structure": "One Hf lies on a 7-fold site of Zr, with 6 O at 2.09 to 2.25 Å. A 4-fold site of O is empty, 2.08 Å from the Hf. Its largest moments, in μB, are 0.16 on Hf, 0.16 on Zr, 0.15 on Zr and 0.12 on Zr.", "energy_eV": {"HSE06": -10948.945}, "of_which_Kumagai_Oba_correction_eV": 0.589}, {"method": "HSE06", "charge": -4, "stable_for_fermi_levels_eV": null, "net_spin_μB": 0, "structure": "One Hf lies on a 7-fold site of Zr, with 6 O at 2.07 to 2.27 Å. A 4-fold site of O is empty, 2.20 Å from the Hf.", "energy_eV": {"HSE06": -10943.46}, "of_which_Kumagai_Oba_correction_eV": 1.076}], "search": {"charges_tried": [-6, -5, -4, -3, -2, -1, 0, 1, 2], "r2SCAN_relaxations_in_the_small_cell": 476, "r2SCAN_relaxations_in_the_main_cell": 35, "HSE06_relaxations": 20}, "host_crystal": {"lattice": "relaxed in r²SCAN", "primitive_cell_Å": ["5.1540 0.0000 -0.0098", "0.0000 5.2256 0.0000", "-0.8618 0.0000 5.2606"], "atoms_Å": ["Zr 0.9036 0.2201 1.5249", "Zr 3.3885 5.0055 3.7259", "Zr 3.8195 2.8328 1.0956", "Zr 0.4727 2.3927 4.1552", "O -0.1904 3.8812 2.7459", "O 4.4826 1.3444 2.5049", "O 4.0516 1.2684 5.1352", "O 0.2405 3.9572 0.1156", "O 1.6574 0.8734 3.4432", "O 2.6348 4.3522 1.8076", "O 2.2039 3.4861 4.4379", "O 2.0883 1.7394 0.8129"], "static_permittivity_in_r2SCAN_xx_yy_zz": [22.5, 21.0, 16.8], "supercells": {"small": {"atoms": 72, "nearest_image_Å": 9.6}, "main": {"atoms": 144, "nearest_image_Å": 12.5, "matrix": [[-1, -2, -1], [1, -2, 1], [-2, 1, 1]], "k_point": [0.23, -0.23, 0.208]}, "large": {"atoms": 288, "nearest_image_Å": 16}}}, "notes_on_the_results": {"notes_with_values_in_HSE06_unless_they_name_another_method": ["In HSE06 the host traps a hole by itself, 0.17 eV from the band's edge, so a further one that a defect holds no more than 0.05 eV deeper isn't counted."]}, "run_times": ["search of many r²SCAN relaxations, four at a time, in the small cell, 13 runs (71 to 72 atoms): 706 to 1,766 s each on 16 vCPUs (AMD EPYC).", "r²SCAN relaxation, in the main cell, 44 runs: 39 to 477 s each on 8 vCPUs (AMD EPYC, Intel Xeon).", "HSE06 band edges, in the primitive cell (12 atoms): 15 s on 32 vCPUs (AMD EPYC).", "r²SCAN band edges, in the primitive cell, 2 runs (12 atoms): 4 to 33 s each on 32 vCPUs (AMD EPYC).", "HSE06 relaxation, in the main cell, 21 runs: 6 to 24 s each on one H100.", "r²SCAN relaxation, in the large cell, 6 runs: 4 to 9 s each on one H100.", "PBE0 relaxation, in the main cell, 6 runs: 5 to 12 s each on one H100.", "PBE0 band edges, in the primitive cell (12 atoms): 13 s on 32 vCPUs (AMD EPYC)."]}